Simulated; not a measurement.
{"formula": "MgPd8Te2", "space_group": "C2/m", "property": "orbital make-up of the electronic states", "method": {"name": "r²SCAN, with Löwdin's projections of the states", "program": "our DFT code", "known_error": "In our tests on 61 crystals, our DFT code and VASP agreed within 0.05 eV on a centre and 1 point on a share nine times in ten, but another choice of orbitals often changes a share by 10 to 60% of itself, and typically moves a centre by 0.1 eV, or by 0.3 for an early metal's d and 0.7 for a metal's p."}, "notes": ["Our DFT code projects the states on free atoms' orbitals, made orthogonal by Löwdin's method, and our own script averages over energy, so counts and shares are approximate.", "A shell's centre is the mean energy of the middle 80% of its filled states, over all its element's atoms, and its marks are the means around their 10% and 90% points. Its count includes its share of the bonds, so a formally empty shell has one too.", "Energies are from the Fermi level, and states are counted down to −12 eV, or −17 for Te 5s and Te 5p. A shell may have gaps between its marks, so its centre is a mean and needn't be a level. Weight in a distant band can pull a mark far out, and the centre too.", "Densities of states are of both spins, and are converged to about 5%, except beside narrow peaks and in dips. Those at the Fermi level are averaged over about 0.1 eV, so beside a steep edge they take in its tail.", "The rest of the states lies in shells that aren't named, such as most elements' outer s, or in no orbital, as between the atoms. Most metals' empty p shells aren't projected on, so their neighbours' counts and shares take in part of that weight.", "These states are calculated without spin–orbit coupling, which would split Te 5p."], "values": {"filled_shells": {"Pd 4d": {"electrons_per_atom": 9.4, "centre_eV": -2.68, "lower_mark_eV": -4.6, "upper_mark_eV": -1.0}, "Te 5s": {"electrons_per_atom": 1.7, "centre_eV": -12.39, "lower_mark_eV": -13.3, "upper_mark_eV": -4.7}, "Te 5p": {"electrons_per_atom": 4.0, "centre_eV": -4.77, "lower_mark_eV": -6.5, "upper_mark_eV": -0.9}}, "states_at_the_fermi_level_per_eV_per_atom": 0.39, "mean_states_per_eV_per_atom_in_ranges_from_the_fermi_level": {"−1.5 to 0 eV": 1.06, "−0.3 to 0 eV": 0.41, "0 to 0.3 eV": 0.36, "0 to 1.5 eV": 0.35}, "shares_at_the_fermi_level_percent": {"Pd 4d": 57, "Te 5p": 22, "Te 5s": 2, "the rest": 18}, "states_at_the_fermi_level_per_eV_per_atom_of_its_element": {"Pd 4d": 0.31, "Te 5s": 0.047, "Te 5p": 0.47}}, "structure": {"cell": {"a": 15.344, "b": 4.089, "c": 6.297, "beta": 109.57}, "sites": [["Mg", "2a", 0, 0, 0], ["Pd", "4i", 0.0842, 0, 0.4572], ["Pd", "4i", 0.1758, 0, 0.9403], ["Pd", "4i", 0.3633, 0, 0.7969], ["Pd", "4i", 0.4642, 0, 0.2556], ["Te", "4i", 0.309, 0, 0.338]], "relaxed_in": "r²SCAN", "starting_structure": "a calculated one from the Alexandria database"}, "ground_state": {"method": "r²SCAN", "program": "our DFT code", "energy_above_hull_meV_per_atom": 25, "magnetic_order": "none"}, "notes_on_the_results": {"notes": ["Within 1.5 eV of the Fermi level the density of states, per eV and atom and averaged over about 0.1 eV, is highest (1.89) at the lower end of that range. Within 1.5 eV of the Fermi level it is lowest (0.31) at +0.70 eV."]}, "run_times": {"this_property": ["Our DFT code, r²SCAN single point with density of states (11 atoms, 486 k-points, 3,179-point k-mesh for the density of states): 98 s on 16 vCPUs (AMD EPYC)."]}}